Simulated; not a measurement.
{"series": "BiTeCl (Te–Bi–Cl from the bottom) on one layer, parallel, on a common lattice", "what_changes": "the lower layer", "about": "These values are gathered from the members' own records, and the series may have further members that aren't given here. A pair of members is compared in the methods that have both. The methods disagree on it if two put it in opposite orders, each by more than any stated margin, and it's otherwise too close to tell if one is within that margin. Signs are counted likewise. A percentage is null where the mean size is within the margin. Agreement between methods doesn't show that they're right.", "quantities": [{"quantity": "the barrier to sliding out of the lower hollow, in meV per cell"}, {"quantity": "the binding energy, in meV/Å²"}, {"quantity": "the spacing in the lower hollow, in Å", "methods_and_checks": ["Plane-wave PAW DFT in VASP, for free-standing layers with static nuclei, each in its method's own structure. Any values in HSE06 or the RPA are instead single points on the r²SCAN+rVV10 structures. Each layer's type of structure is assumed, and it may never have been made in that form. r²SCAN+rVV10's steps are 10% off measured ones in bilayers and 20% in thicker stacks, for BN and dichalcogenides. It puts MoS₂'s above those of WS₂, MoSe₂ and WSe₂, where the one study of all four puts it lowest. Barriers, binding energies and gaps weren't checked against measurements, and the one wall's width that was is 51% too large. "], "members": [{"member": "BiTeCl (Cl–Bi–Te from the bottom)", "r²SCAN+rVV10": 3.273, "LDA": 2.882}, {"member": "BiTeCl (Te–Bi–Cl from the bottom)", "r²SCAN+rVV10": 3.04, "LDA": 2.789}], "agreement": {"margin": 0.005, "all methods": {"on_each_member's_sign": {"agree": 2, "disagree": 0}, "on_each_pair's_order": {"agree": 1, "disagree": 0}}, "LDA against r²SCAN+rVV10": {"on_each_member's_sign": {"agree": 2, "disagree": 0}, "on_each_pair's_order": {"agree": 1, "disagree": 0}, "mean_difference": -0.321, "mean_absolute_difference_as_percent_of_the_mean_size": 10.2, "mean_absolute_difference_in_changes_between_members_as_percent_of_their_mean_size": 60.1}}}, {"quantity": "the gap in the hollow that is lower in r²SCAN+rVV10, in eV", "methods_and_checks": ["Plane-wave PAW DFT in VASP, for free-standing layers with static nuclei, each in its method's own structure. Any values in HSE06 or the RPA are instead single points on the r²SCAN+rVV10 structures. Each layer's type of structure is assumed, and it may never have been made in that form. r²SCAN+rVV10's steps are 10% off measured ones in bilayers and 20% in thicker stacks, for BN and dichalcogenides. It puts MoS₂'s above those of WS₂, MoSe₂ and WSe₂, where the one study of all four puts it lowest. Barriers, binding energies and gaps weren't checked against measurements, and the one wall's width that was is 51% too large. "], "members": [{"member": "BiTeCl (Cl–Bi–Te from the bottom)", "r²SCAN+rVV10": 1.559, "LDA": 1.083, "HSE06": 1.833}, {"member": "BiTeCl (Te–Bi–Cl from the bottom)", "r²SCAN+rVV10": 1.198, "LDA": 1.021, "HSE06": 1.446}], "agreement": {"margin": 0.02, "all methods": {"on_each_member's_sign": {"agree": 2, "disagree": 0}, "on_each_pair's_order": {"agree": 1, "disagree": 0}}, "LDA against r²SCAN+rVV10": {"on_each_member's_sign": {"agree": 2, "disagree": 0}, "on_each_pair's_order": {"agree": 1, "disagree": 0}, "mean_difference": -0.327, "mean_absolute_difference_as_percent_of_the_mean_size": 23.7, "mean_absolute_difference_in_changes_between_members_as_percent_of_their_mean_size": 82.8}, "HSE06 against r²SCAN+rVV10": {"on_each_member's_sign": {"agree": 2, "disagree": 0}, "on_each_pair's_order": {"agree": 1, "disagree": 0}, "mean_difference": 0.261, "mean_absolute_difference_as_percent_of_the_mean_size": 18.9, "mean_absolute_difference_in_changes_between_members_as_percent_of_their_mean_size": 7.2}}}]}